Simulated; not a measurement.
{"material": "amorphous SiO₂/largely crystalline HfO₂ with an oxide layer of 50% Ta and 50% Y, at 3.6×10¹⁴ cations/cm²", "family": "thinner and thicker dipole layers between amorphous silica and largely crystalline hafnia", "design": {"dopant": "Y", "codopant": "Ta", "share": 50, "cations": 4}, "added_cations_1e14_per_cm2": {"Ta": 1.81, "Y": 1.81}, "method": "Learned potentials made this structure. NEP89 quenched the two films, and PET-MAD relaxed them, and then, with every mass set to 25 u, melted the middle of the stack at 5000 K, held it at 3200 K for 4.5 ps, cooled it to 1400 K in 9 ps and then to 100 K, and relaxed it. r²SCAN at 500 eV (PAW, Γ point, dipole correction) then relaxed it for up to 12 steps, towards 0.12 eV/Å. Atoms tagged 0 stayed where the potentials put them, and those tagged 2 moved as one body. The undoped stacks' and crystalline oxides' values were calculated beforehand in the DFT code, with the same PAW files. A threshold shift is the vacuum step of a blank, which is the same stack with a layer of HfO₂, less this stack's. The blank's layer has as many cations as this one. What HSE06 adds to the blank is taken from a blank with eight. No cell was tested for whether bonds still join the silica to the hafnia.", "check_against_measurements": "At this dose the method failed its check. With La, Al and Y, mean shifts from the blank were 0.165 V off, where predicting no shift gives 0.166, though the three came out in the measured order. From the stack with no layer, which wasn't the check's zero, they were 0.05 V off. The measured values were interpolated or scaled from other doses, and the other elements and quantities are unchecked at this one. Measured with Ta alone, in other stacks: about +0.1 V from a cap of unknown dose (Sato et al., VLSI Symposium 2008). Measured with Y alone, in other stacks: −0.14 V for 0.1 nm of its oxide, and −0.22 V for 0.7 nm (Zheng et al., IEEE Transactions on Electron Devices, 2022).", "limits": "There is no silicon channel, gate metal or fixed charge, and the layer was put at the interface by hand. The potentials have no explicit long-range electrostatics. PET-MAD's energies favour large dipoles more than r²SCAN's do, so it probably exaggerates differences between layers. The slab's free faces can set its gap. The melt's height is fixed by an assumed volume for each oxide, which the added thickness mostly repeats.", "note": "This is one small glass. Its step scatters from glass to glass by 0.6 to 1.2 V, depending on the layer, so only the mean of many is a prediction. A state's shares are as the DFT code divides it among the atoms, and another division would give other shares.", "zero_of_the_shifts": "The blank only adds HfO₂ to HfO₂, which should shift nothing, yet its vacuum step lies 0.21 ± 0.05 V from that of the stack with no layer, for an unknown cause. So the zero of these shifts is unsure by about that much, and those from the blank were mostly more negative than the measured ones. This layer's mean shift is negative from the blank and positive from the stack with no layer, so the calculation doesn't show which way it moves a threshold.", "threshold_shift_of_all_cells_V": {"mean": -0.13, "standard_error": 0.082, "cells": 127, "mean_from_the_stack_with_no_layer": 0.084}, "r2SCAN": {"vacuum_step_hafnia_less_silica_eV": -0.494, "slab_gap_eV": 4.061, "highest_filled_state_shares": {"O": 0.95, "Si": 0.0, "Hf": 0.05, "Ta": 0.0, "Y": 0.0}, "lowest_empty_state_shares": {"O": 0.61, "Si": 0.37, "Hf": 0.0, "Ta": 0.0, "Y": 0.01}, "threshold_shift_V": -0.835, "largest_force_left_eV_per_angstrom": 0.304, "dopants": {"Ta": {"effective_coordination_number": 4.79, "oxygen_bond_angstrom": 1.934, "share_of_its_oxygens_on_Si": 0.45, "share_of_its_oxygens_on_Hf": 0.45}, "Y": {"effective_coordination_number": 4.89, "oxygen_bond_angstrom": 2.3, "share_of_its_oxygens_on_Si": 0.69, "share_of_its_oxygens_on_Hf": 0.38}}, "Si_O_Si_bridges": 40, "oxygens_on_one_Si": 15, "O_O_bonds": 0}, "structure_from_the_learned_potentials": {"cell_angstrom": [10.5, 10.5, 28.0], "elements": "O Si O O Si O O O Si O O O Si Si O O Si O O Si Si Si O O O O O O O Si Si O O Si O Si Si O Si O O O O O O O Si O O Si O Si O Si O Si O O O Si O O O Si O O Si Si O O O O O O Hf O O Hf O Hf O Hf O O Hf O O O O O O Hf O O Hf Hf O O Hf O Hf O O O O O O Hf Hf Hf O Hf O Hf Hf O Hf O O O O Hf O O O Hf Hf O O Hf O O O Hf O O Hf O O O Hf O O O O O O Ta Y O O O Ta O O Y", "tags": "111010011110011110000000011011011100110100001000111110100110100100001011222122221211212122112121111122112111112221121122112212211222121112221221111111111111", "positions_angstrom": [[0.285, 7.124, 11.984], [0.606, 0.725, 11.72], [6.028, 6.213, 9.124], [5.727, 4.44, 7.331], [4.21, 7.651, 11.686], [9.86, 3.636, 5.931], [4.069, 10.345, 7.67], [8.466, 8.728, 10.816], [0.488, 5.445, 11.934], [6.823, 3.716, 9.57], [5.236, 8.171, 12.851], [3.89, 1.062, 5.327], [5.192, 7.603, 6.115], [7.121, 2.11, 9.698], [8.119, 4.355, 14.495], [3.216, 5.786, 9.118], [1.665, 6.225, 9.279], [2.062, 2.992, 5.68], [9.553, 6.292, 6.089], [6.739, 4.906, 8.488], [4.602, 10.347, 6.124], [10.162, 10.208, 6.557], [0.714, 2.523, 7.867], [4.682, 3.587, 5.243], [3.867, 2.398, 7.586], [10.047, 7.364, 14.449], [1.634, 5.02, 12.956], [0.279, 1.008, 5.76], [8.711, 1.952, 9.134], [8.519, 8.682, 9.299], [3.622, 2.554, 5.966], [1.598, 7.764, 9.854], [7.164, 3.757, 12.21], [9.903, 0.562, 14.342], [6.201, 0.14, 6.292], [4.479, 6.776, 8.959], [1.314, 8.233, 11.371], [0.527, 1.506, 10.319], [4.22, 1.172, 8.612], [3.41, 1.093, 9.997], [7.399, 4.626, 5.355], [4.439, 8.884, 5.417], [8.222, 4.952, 7.802], [5.248, 6.187, 5.321], [5.847, 1.391, 8.902], [1.017, 6.368, 7.797], [5.783, 4.693, 5.738], [9.318, 7.638, 8.425], [7.57, 6.307, 12.712], [5.11, 7.558, 14.4], [4.582, 1.032, 12.496], [3.434, 1.682, 11.53], [10.017, 1.158, 12.807], [8.778, 4.847, 6.256], [9.659, 1.761, 15.409], [7.301, 9.563, 6.795], [8.658, 9.953, 6.016], [0.912, 5.258, 10.336], [2.761, 8.379, 12.13], [10.303, 7.266, 7.181], [6.957, 1.509, 11.191], [10.142, 0.188, 8.111], [4.367, 7.405, 7.486], [8.105, 4.826, 12.961], [7.586, 9.566, 8.397], [0.325, 8.695, 6.527], [10.347, 1.604, 8.878], [0.586, 2.57, 6.252], [8.37, 4.946, 16.885], [6.732, 8.081, 6.392], [8.918, 9.761, 14.375], [4.475, 7.966, 10.113], [8.821, 9.497, 20.742], [5.322, 6.774, 20.942], [1.822, 8.248, 22.328], [6.005, 3.372, 16.965], [3.564, 1.853, 22.751], [0.068, 0.412, 21.221], [5.315, 4.245, 20.745], [0.068, 5.661, 21.228], [0.467, 3.171, 18.076], [5.324, 8.248, 22.332], [0.809, 10.223, 14.674], [1.51, 8.278, 16.512], [7.07, 0.41, 21.229], [5.227, 0.242, 17.102], [7.067, 1.85, 22.756], [3.392, 3.26, 11.584], [0.072, 9.544, 22.695], [1.82, 6.774, 20.94], [3.56, 8.291, 18.176], [9.029, 4.232, 18.617], [1.818, 1.524, 20.936], [6.914, 8.101, 18.259], [8.816, 2.997, 22.332], [1.796, 9.354, 18.596], [3.598, 0.19, 19.131], [7.154, 10.492, 19.15], [7.678, 3.05, 15.934], [2.112, 0.989, 12.287], [1.816, 2.996, 22.329], [7.075, 9.544, 22.705], [10.397, 0.346, 19.146], [8.558, 2.441, 17.732], [3.571, 7.104, 22.751], [0.515, 9.621, 11.468], [3.521, 3.189, 18.211], [5.212, 4.498, 18.454], [8.839, 9.144, 18.637], [3.328, 7.04, 16.61], [0.068, 1.849, 22.752], [3.569, 5.661, 21.226], [8.82, 6.775, 20.941], [3.65, 1.403, 17.286], [1.875, 4.554, 18.542], [8.818, 1.527, 20.939], [10.351, 1.381, 17.42], [4.098, 8.585, 15.205], [3.574, 9.546, 22.703], [0.073, 7.102, 22.756], [0.068, 5.443, 19.119], [3.606, 4.713, 13.041], [5.327, 9.495, 20.746], [5.32, 1.523, 20.942], [9.004, 7.657, 16.915], [8.822, 8.248, 22.329], [7.069, 5.66, 21.23], [4.152, 6.218, 14.512], [0.148, 8.328, 18.906], [3.569, 0.41, 21.226], [7.059, 4.292, 22.706], [1.826, 9.495, 20.742], [9.46, 10.071, 16.93], [5.316, 2.998, 22.331], [5.0, 3.465, 13.702], [1.765, 0.51, 17.332], [5.43, 9.546, 18.616], [8.81, 4.247, 20.748], [7.073, 7.1, 22.757], [1.816, 4.245, 20.746], [7.202, 6.633, 16.896], [0.061, 4.292, 22.702], [3.564, 4.295, 22.703], [7.097, 5.248, 19.032], [6.562, 7.438, 15.11], [4.142, 6.058, 11.747], [2.135, 5.543, 16.857], [10.27, 8.569, 15.778], [3.065, 10.39, 14.224], [3.342, 1.521, 15.362], [5.181, 6.107, 17.142], [9.599, 4.741, 12.246], [6.203, 2.272, 12.884], [3.574, 5.555, 19.164], [7.061, 1.736, 14.404], [8.617, 8.058, 12.954]]}, "structure_after_r2SCAN": {"cell_angstrom": [10.5, 10.5, 28.0], "elements": "O Si O O Si O O O Si O O O Si Si O O Si O O Si Si Si O O O O O O O Si Si O O Si O Si Si O Si O O O O O O O Si O O Si O Si O Si O Si O O O Si O O O Si O O Si Si O O O O O O Hf O O Hf O Hf O Hf O O Hf O O O O O O Hf O O Hf Hf O O Hf O Hf O O O O O O Hf Hf Hf O Hf O Hf Hf O Hf O O O O Hf O O O Hf Hf O O Hf O O O Hf O O Hf O O O Hf O O O O O O Ta Y O O O Ta O O Y", "tags": "111010011110011110000000011011011100110100001000111110100110100100001011222122221211212122112121111122112111112221121122112212211222121112221221111111111111", "positions_angstrom": [[0.424, 7.154, 12.022], [0.764, 0.788, 11.685], [6.034, 6.216, 9.109], [5.727, 4.44, 7.331], [4.345, 7.718, 11.589], [9.86, 3.636, 5.931], [4.069, 10.345, 7.67], [8.575, 8.813, 10.824], [0.711, 5.505, 11.967], [6.809, 3.706, 9.559], [5.459, 8.295, 12.638], [3.89, 1.062, 5.327], [5.192, 7.603, 6.115], [7.124, 2.101, 9.647], [8.158, 4.565, 14.364], [3.222, 5.79, 9.093], [1.687, 6.27, 9.273], [2.062, 2.992, 5.68], [9.553, 6.292, 6.089], [6.739, 4.906, 8.488], [4.602, 10.347, 6.124], [10.162, 10.208, 6.557], [0.714, 2.523, 7.867], [4.682, 3.587, 5.243], [3.867, 2.398, 7.586], [10.267, 7.755, 14.431], [1.934, 5.16, 12.921], [0.279, 1.008, 5.76], [8.731, 1.967, 9.129], [8.548, 8.707, 9.306], [3.622, 2.554, 5.966], [1.624, 7.811, 9.838], [7.636, 3.592, 12.08], [9.935, 0.908, 14.18], [6.201, 0.14, 6.292], [4.479, 6.776, 8.959], [1.431, 8.263, 11.387], [0.66, 1.47, 10.237], [4.22, 1.172, 8.612], [3.541, 1.102, 10.065], [7.399, 4.626, 5.355], [4.439, 8.884, 5.417], [8.222, 4.952, 7.802], [5.248, 6.187, 5.321], [5.872, 1.402, 8.814], [1.017, 6.368, 7.797], [5.783, 4.693, 5.738], [9.318, 7.638, 8.425], [7.9, 6.296, 12.374], [5.372, 7.749, 14.206], [4.714, 1.138, 12.631], [3.594, 1.734, 11.592], [10.084, 1.347, 12.616], [8.778, 4.847, 6.256], [9.743, 2.213, 15.138], [7.301, 9.563, 6.795], [8.658, 9.953, 6.016], [0.989, 5.291, 10.347], [2.896, 8.346, 12.09], [10.303, 7.266, 7.181], [6.94, 1.444, 11.111], [10.142, 0.188, 8.111], [4.367, 7.405, 7.486], [8.368, 4.833, 12.792], [7.586, 9.566, 8.397], [0.325, 8.695, 6.527], [10.347, 1.604, 8.878], [0.586, 2.57, 6.252], [8.522, 5.434, 16.612], [6.732, 8.081, 6.392], [9.061, 10.042, 14.294], [4.51, 8.047, 10.008], [9.105, 10.276, 20.411], [5.605, 7.553, 20.61], [2.106, 9.028, 21.996], [6.017, 3.599, 16.894], [3.847, 2.632, 22.42], [0.352, 1.191, 20.89], [5.598, 5.024, 20.413], [0.352, 6.44, 20.897], [0.696, 3.857, 17.667], [5.607, 9.027, 22.0], [0.894, 10.702, 14.585], [1.888, 8.967, 16.272], [7.353, 1.189, 20.897], [5.303, 0.698, 16.583], [7.351, 2.629, 22.425], [3.632, 3.312, 11.586], [0.355, 10.323, 22.363], [2.103, 7.553, 20.608], [3.84, 9.02, 18.073], [9.315, 4.822, 18.302], [2.102, 2.304, 20.604], [7.087, 8.765, 17.974], [9.099, 3.776, 22.001], [2.05, 10.138, 18.298], [3.947, 1.042, 18.78], [7.398, 11.205, 18.776], [7.794, 3.309, 15.778], [2.232, 1.109, 12.323], [2.1, 3.775, 21.997], [7.358, 10.323, 22.373], [10.875, 1.133, 18.818], [8.845, 2.976, 17.512], [3.855, 7.883, 22.42], [0.673, 9.674, 11.542], [3.704, 3.905, 18.088], [5.426, 5.11, 18.243], [9.015, 9.762, 18.365], [3.635, 7.612, 16.655], [0.352, 2.628, 22.421], [3.853, 6.44, 20.895], [9.104, 7.554, 20.609], [4.168, 2.28, 16.959], [2.081, 5.208, 18.239], [9.102, 2.306, 20.608], [10.71, 2.008, 17.047], [4.423, 8.781, 15.073], [3.857, 10.325, 22.371], [0.356, 7.881, 22.424], [0.299, 6.115, 18.797], [3.89, 4.846, 12.981], [5.61, 10.274, 20.415], [5.603, 2.302, 20.611], [9.251, 8.194, 16.841], [9.106, 9.027, 21.998], [7.352, 6.439, 20.898], [4.539, 6.365, 14.274], [0.424, 9.085, 18.605], [3.852, 1.19, 20.894], [7.343, 5.071, 22.374], [2.109, 10.274, 20.41], [9.725, 10.663, 16.73], [5.599, 3.777, 21.999], [5.446, 3.71, 13.528], [2.143, 1.168, 16.868], [5.659, 10.254, 18.279], [9.094, 5.026, 20.416], [7.357, 7.879, 22.425], [2.1, 5.024, 20.414], [7.476, 7.163, 16.728], [0.345, 5.071, 22.37], [3.848, 5.074, 22.371], [7.351, 5.954, 18.71], [6.92, 7.753, 14.78], [4.364, 6.112, 11.587], [2.318, 6.202, 16.578], [10.533, 9.051, 15.653], [3.164, 10.878, 14.647], [3.561, 2.38, 15.115], [5.486, 6.597, 16.845], [9.935, 4.672, 12.387], [6.426, 2.316, 12.824], [3.828, 6.347, 18.768], [7.23, 1.843, 14.416], [8.618, 8.149, 12.997]]}, "run_times": ["melt and quench of 2 cells with the learned potential PET-MAD, 64 runs (156 atoms): 2,221 to 5,518 s each on 4 vCPUs (AMD EPYC, Intel Xeon).", "r²SCAN relaxation, 127 runs (156 atoms): 96 to 543 s each on 16 vCPUs (AMD EPYC, Intel Xeon).", "HSE06 single point, 4 runs (156 atoms): 345 to 803 s each on 16 vCPUs (AMD EPYC, Intel Xeon)."]}